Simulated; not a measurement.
{"formula": "Al2S3", "space_group": "Cc", "property": "relaxed structure and formation energy", "method": {"name": "r²SCAN", "program": "dft", "known_error": "On compounds other than oxides and halides in our tests, it missed measured formation enthalpies by 0.06 eV per atom and volumes by 1.6% on average. Its competing phases and elements may have used any of our builds. Put on one zero, their energies agreed within 0.13 meV per atom in nine of ten, but about one magnetic run in fifty ended in another state."}, "notes": ["A learned potential took the relaxation's first steps, and DFT finished it. No distortion of lower symmetry was looked for, except any that an order of spins or orbitals brings, so the crystal may be unstable against one.", "The hull is built from a list of measured and predicted phases of these elements, in the same method. Most of those were relaxed by a learned potential and then loosely by DFT, which in a few left the potential's cell as it was.", "A label such as Al1 counts that element's sites, in the structure's order.", "The formation energy is relative to fcc Al and orthorhombic S₈.", "The relaxed crystal is itself among the listed phases, one from the Materials Project.", "The gap in r²SCAN is typically 20 to 30% too narrow, by our tests."], "structure": {"cell": {"a": 11.287, "b": 6.474, "c": 7.038, "beta": 121.57}, "sites": [["Al", "4a", 0, 0.0671, 0], ["Al", "4a", 0.1579, 0.4034, 0.4863], ["S", "4a", 0.0346, 0.4103, 0.1039], ["S", "4a", 0.1972, 0.0916, 0.6218], ["S", "4a", 0.3637, 0.423, 0.1167]], "relaxed_in": "r²SCAN", "before_relaxation": {"source": "a calculated one from the Materials Project", "space_group": "Cc", "cell": {"a": 11.254, "b": 6.46, "c": 7.024, "beta": 121.45}, "sites": [["Al", "4a", 0, 0.0678, 0], ["Al", "4a", 0.1578, 0.4038, 0.4866], ["S", "4a", 0.0337, 0.4113, 0.1042], ["S", "4a", 0.1974, 0.0904, 0.6189], ["S", "4a", 0.3635, 0.4218, 0.1165]]}}, "values": {"formation_energy_eV_per_atom": -1.244, "energy_above_hull_meV_per_atom": 0, "cohesive_energy_eV_per_atom": 4.45, "band_gap_eV": 3.43, "gap_is_direct": false, "least_direct_gap_eV": 3.53, "density_g_per_cm3": 2.28, "volume_Å3_per_atom": 21.91, "magnetic_order": "none", "dimensions_of_bonding": 3, "is_polar": true, "nearest_neighbours_Å": {"Al–S": 2.18}, "neighbours": {"Al1": "4 S at 2.18 to 2.31 Å [AlS₄ tetrahedron, angles 104 to 114°]", "Al2": "4 S (1 at 2.18, 1 at 2.29 and 2 at 2.30 Å) [AlS₄ tetrahedron, angles 106 to 113°]", "S1": "3 Al (1 at 2.29, 1 at 2.30 and 1 at 2.31 Å)", "S2": "2 Al at 2.18 Å (109° apart)", "S3": "3 Al (1 at 2.29 and 2 at 2.30 Å)"}, "shortest_distances_of_other_pairs_Å": {"Al–Al": 3.56}, "lowest_mixture_of_other_formulas": [{"formula": "Al11S16", "space_group": "P-4m2", "share_of_atoms": 0.982, "formation_energy_eV_per_atom": -1.198, "structure_is_by_analogy": true}, {"formula": "S", "share_of_atoms": 0.018}], "energy_above_that_mixture_meV_per_atom": -67}, "measured": ["Measured on Al2S3 (α, P61): band gap 4.1 eV (300 K).", "Measured on Al2S3 (wurtzite): band gap 4.1 eV (298 K).", "Measured on Al2S3 (P61): band gap 4.1 eV.", "Measured on Al2S3 (P61): cohesive energy 4.59 eV per atom (heats of formation).", "Measured on Al2S3 (hexagonal, P63mc): density 2.37 g/cm³.", "Measured on Al2S3 (wurtzite, P63mc): density 2.55 g/cm³.", "Measured on Al2S3 (P61): formation enthalpy -172.9 kcal/mol (298 K, combustion microbomb calorimetry).", "Measured on Al2S3 (P61): formation enthalpy -172.9 kcal/mol, or -1.5 eV/atom (298 K, combustion microbomb calorimetry)."], "notes_on_the_results": {"notes": ["Through its 4 S, each Al shares corners with 7 Al (Al–S–Al 104 to 115°).", "Another structure of this formula, one from the Materials Project in space group I4_1/amd, is level with the crystal, and its volume is about 15% smaller.", "No moments survive from a start with parallel spins.", "The band gap is indirect, from a point near k = (0, 0.27, 0) to a point near k = (0.45, 0.47, −0.14). The least direct gap lies at a point near k = (0.27, 0.46, −0.07). Here k is in the reciprocal axes of the conventional cell."]}, "run_times": {"relaxation_and_ground_state": ["The learned potential PET-MAD, first guess at the structure, which DFT may not use (10 atoms): 10 s on 4 vCPUs (AMD EPYC).", "r²SCAN single point, 2 runs (10 atoms): 11 s (48 k-points, spin-polarised) and 13 s (180 k-points) on 4 vCPUs (AMD EPYC).", "r²SCAN relaxation (10 atoms, 48 k-points, 5 steps): 12 s on 4 vCPUs (AMD EPYC).", "r²SCAN single point with band energies (10 atoms, 48 k-points, bands at 110 k-points): 7 s on 16 vCPUs (AMD EPYC).", "r²SCAN single point with band energies, 3 runs (10 atoms, 48 k-points): from 9 s (bands at 15 k-points) to 15 s (bands at 48 k-points) on 4 vCPUs (AMD EPYC), summing to 38 s.", "Together these used 7.5 vCPU-minutes."]}}